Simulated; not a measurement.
{"formula": "Ca5MgBr12", "space_group": "C2/m", "property": "relaxed structure and formation energy", "method": {"name": "r²SCAN+rVV10", "program": "dft", "known_error": "On layered crystals in our tests, it missed measured formation enthalpies by 0.08 eV per atom and volumes by 1.9% on average. Its competing phases and elements may have used any of our builds. Put on one zero, their energies agreed within 0.13 meV per atom in nine of ten, but about one magnetic run in fifty ended in another state."}, "notes": ["A learned potential took the relaxation's first steps, and DFT finished it. No distortion of lower symmetry was looked for, except any that an order of spins or orbitals brings, so the crystal may be unstable against one.", "The hull is built from a list of measured and predicted phases of these elements, in the same method. Most of those were relaxed by a learned potential and then loosely by DFT, which in a few left the potential's cell as it was.", "A label such as Ca1 counts that element's sites, in the structure's order.", "The formation energy is relative to fcc Ca, hcp Mg and solid Br₂.", "Our list of phases has no other structure of this formula, so none was compared.", "The gap of a halide in r²SCAN+rVV10 is typically 25 to 35% too narrow, by our tests."], "caution": "Some of these results are doubtful; see the notes after them.", "values": {"formation_energy_eV_per_atom": -2.193, "energy_above_hull_meV_per_atom": 8, "cohesive_energy_eV_per_atom": 3.9, "band_gap_eV": 4.91, "density_g_per_cm3": 3.5, "volume_Å3_per_atom": 31.2, "magnetic_order": "none", "dimensions_of_bonding": 2, "is_polar": false, "nearest_neighbours_Å": {"Mg–Br": 2.71, "Ca–Br": 2.87}, "neighbours": {"Ca1, Ca2 and Ca3": "6 Br at 2.87 to 2.90 Å [CaBr₆ octahedron, angles 81 to 95°]", "Mg": "6 Br at 2.71 Å [MgBr₆ octahedron]", "Br1 and Br3": "1 Mg at 2.71 Å and 2 Ca at 2.90 Å", "Br2 and Br4": "3 Ca at 2.87 to 2.88 Å"}, "lowest_mixture_of_other_formulas": [{"formula": "CaBr2", "space_group": "R-3m", "share_of_atoms": 0.833, "formation_energy_eV_per_atom": -2.298, "structure_is_from": "Alexandria"}, {"formula": "MgBr2", "space_group": "P-3m1", "share_of_atoms": 0.167, "formation_energy_eV_per_atom": -1.71, "structure_is_from": "the Materials Project"}], "energy_above_that_mixture_meV_per_atom": 8}, "structure": {"cell": {"a": 7.199, "b": 12.469, "c": 12.741, "beta": 100.85}, "sites": [["Ca", "2a", 0, 0, 0], ["Ca", "4g", 0, 0.3332, 0], ["Ca", "4h", 0, 0.1667, 0.5], ["Mg", "2d", 0, 0.5, 0.5], ["Br", "4i", 0.2279, 0, 0.6207], ["Br", "4i", 0.3751, 0, 0.1261], ["Br", "8j", 0.1964, 0.3438, 0.6207], ["Br", "8j", 0.124, 0.1668, 0.8722]], "relaxed_in": "r²SCAN+rVV10", "before_relaxation": {"source": "a calculated one from the Alexandria database", "space_group": "C2/m", "cell": {"a": 7.311, "b": 12.678, "c": 13.993, "beta": 90.06}, "sites": [["Ca", "2a", 0, 0, 0], ["Ca", "4g", 0, 0.3334, 0], ["Ca", "4h", 0, 0.1667, 0.5], ["Mg", "2d", 0, 0.5, 0.5], ["Br", "4i", 0.1878, 0, 0.608], ["Br", "4i", 0.3336, 0, 0.1137], ["Br", "8j", 0.1562, 0.3439, 0.608], ["Br", "8j", 0.1661, 0.1667, 0.8861]]}}, "notes_on_the_results": {"notes": ["Through their 6 Br, Ca1 and Ca2 each share edges with 6 Ca. Through its 6 Br, Ca3 shares edges with 3 Ca and 3 Mg. Through its 6 Br, Mg shares edges with 6 Ca.", "The strongest bonds, judged by their lengths, form layers, and the shortest contact between those is Br–Br at 3.89 Å.", "The CaBr₂ in the mixture lies 7 meV per atom below a measured form, which is in space group Pnnm (COD 4031227).", "No moments survive from a start with parallel spins.", "Whether the band gap is direct is left open, since the calculated cell is nearly 3 copies of a smaller one, whose bands it folds together."]}, "run_times": {"relaxation_and_ground_state": ["The learned potential PET-MAD, first guess at the structure, which DFT may not use (18 atoms): 12 s on 4 vCPUs (AMD EPYC).", "r²SCAN+rVV10 single point (18 atoms, 16 k-points, spin-polarised): 10 s on 16 vCPUs (Intel Xeon).", "r²SCAN+rVV10 relaxation, 3 runs (18 atoms): from 9 s (75 k-points, 2 steps) to 19 s (16 k-points, 7 steps) on 16 vCPUs (Intel Xeon), summing to 44 s.", "r²SCAN+rVV10 single point with band energies, 2 runs (18 atoms, 24 k-points): 16 s (bands at 19 k-points) and 18 s (bands at 56 k-points) on 16 vCPUs (Intel Xeon).", "Together these used 24 vCPU-minutes."]}}